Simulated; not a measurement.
{"formula": "Ag2HgGeTe3S", "space_group": "Cm", "property": "surface energy and band edges", "of": {"face": "(1 1 0)", "terminations": ["half a plane of Hg, with Te at 0.51 Å beneath it as cut", "half a plane of Hg, with Te at 1.22 Å beneath it as cut"]}, "method": {"name": "r²SCAN+rVV10 on a slab, with HSE06 for the band edges that are marked so", "program": "dft", "known_error": "We haven't tested such a face's values against measurement."}, "notes": ["The cut leaves half of one plane on each side, and a face that ends in a whole plane can have very different values.", "The cut breaks 4.8 Ag–Te (2.73 to 2.80 Å), 3.6 Hg–Te (2.80 Å) and 1.2 Hg–S (3.01 Å) bonds per nm², for the two new faces together.", "The slab's two sides differ, so its energy and stress are their means, and any pair of numbers is in the order of the terminations.", "The slab is bare and stoichiometric. A learned potential (PET-OMat) chose its cut and starting positions, from which r²SCAN+rVV10 relaxed it, with its middle held. A reconstruction may have been missed.", "The values leave out spin–orbit coupling.", "The remaining notes are on the crystal's structure and ground state.", "r²SCAN+rVV10 puts Cu's and Ag's filled d levels too high, so such a compound's gap is typically 0.6 to 1.1 eV too narrow, and can close."], "caution": "Some of these results are doubtful; see the notes after them.", "values": {"mean_surface_energy_J_per_m2": 0.37, "ionisation_energy_eV": null, "electron_affinity_eV": null, "mean_tensile_surface_stress_averaged_over_directions_N_per_m": 0.1, "outer_atoms_move_out_from_slab_middle_A": [{"Hg": -0.96}, {"Hg": -1.63}]}, "structure": {"cell": {"a": 8.753, "b": 8.765, "c": 7.413, "beta": 125.43}, "sites": [["Ag", "4b", 0, 0.217, 0], ["Hg", "2a", 0.4256, 0, 0.5103], ["Ge", "2a", 0.9636, 0, 0.5453], ["Te", "2a", 0.3332, 0, 0.8138], ["Te", "4b", 0.3771, 0.2689, 0.2792], ["S", "2a", 0.8436, 0, 0.7389]], "relaxed_in": "r²SCAN+rVV10", "starting_structure": "a calculated one from the Open Quantum Materials Database", "slab": {"atoms": 64, "thickness_A": 22.1, "surface_cell": {"a": 7.41, "b": 11.54, "gamma": 101.7}}}, "ground_state": {"method": "r²SCAN+rVV10", "program": "dft", "energy_above_hull_meV_per_atom": 37, "magnetic_order": "none"}, "notes_on_the_results": {"notes": ["Once relaxed, the slab seems to have an electric field inside, which tilts its levels from one face to the other. So its levels are unreliable, and aren't given as values.", "Relaxing moves Hg atoms by up to 1.8 Å, so the values are of a face that has rearranged, and may no longer end as it was cut.", "Another cut of this face gives 0.47 J/m², as the mean of its two sides."]}, "run_times": {"this_property": ["The learned potential PET-OMat, first guess at the structure, which DFT may not use (8 atoms): 13 s on 4 vCPUs (Intel Xeon).", "The learned potential PET-OMat, screening and relaxations of candidate slabs, 4 runs (at most 128 atoms): from 46 s (1 face) to 5.1 min (13 faces) on 16 vCPUs, summing to 8.1 min.", "r²SCAN+rVV10 single point, 29 runs: from 23 s (24 atoms, 9 k-points, cell with vacuum) to 5.9 min (64 atoms, 40 k-points, cell with vacuum) on 16 vCPUs (AMD EPYC), summing to 54 min.", "r²SCAN+rVV10 single point, 3 runs (8 atoms): from 22 s (128 k-points) to 28 s (140 k-points) on 4 vCPUs (AMD EPYC), summing to 76 s.", "r²SCAN+rVV10 relaxation in a fixed cell, 10 runs (cell with vacuum): from 50 s (24 atoms, 9 k-points, 7 steps) to 7.3 min (64 atoms, 18 k-points, 9 steps) on 16 vCPUs (AMD EPYC), summing to 28 min.", "r²SCAN+rVV10 single point with band energies, 4 runs (cell with vacuum): from 68 s (32 atoms, 20 k-points, bands at 20 k-points) to 6.9 min (64 atoms, 36 k-points, bands at 17 k-points) on 16 vCPUs (AMD EPYC), summing to 14 min.", "r²SCAN+rVV10 single point with band energies (8 atoms, 75 k-points, bands at 1 k-point): 18 s on 4 vCPUs (AMD EPYC).", "HSE06 single point with band energies (8 atoms, 75 k-points, bands at 3 k-points): 40 s on 16 vCPUs (AMD EPYC).", "HSE06 single point, 3 runs: from 1.7 min (8 atoms, 75 k-points) to 15 min (24 atoms, 9 k-points, cell with vacuum) on 16 vCPUs (AMD EPYC), summing to 28 min.", "HSE06 single point, 2 runs (48 atoms, cell with vacuum): 48 min (6 k-points) and 71 min (8 k-points) on 32 vCPUs (AMD EPYC).", "Together these used 98 vCPU-hours.", "These runs were for 6 cuts of its faces together."]}}